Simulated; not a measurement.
{"formula": "AgIn3Te4", "space_group": "P-4m2", "property": "infrared spectrum", "method": {"name": "r²SCAN+rVV10, from the harmonic vibrations at Γ and the Born charges, with the response to a field in r²SCAN", "program": "dft", "known_error": "In our tests of r²SCAN on 200 measured infrared and Raman lines of 41 crystals, half of the frequencies were within 1.6% and nine in ten within 7%, soft ones worst, but no intensity was compared with a measurement."}, "notes": ["By symmetry, the optical modes are 3A1, seen in Raman spectra alone; and 4B2 + 7E, seen in both Raman and infrared spectra.", "Only a few kinds of bond are examined in naming a mode's motion, so it may also stretch others.", "The lines are at their harmonic, transverse frequencies, and a negative one is imaginary. Stability away from Γ wasn't calculated. Intensities are areas, averaged over directions and for a mole of the formula as it's written. A relative one has the largest as 100, and is null where symmetry forbids the line. Brackets give the direction of the field that is absorbed. Only the main shares of the kinetic energy are given.", "The remaining notes are on the crystal's structure and ground state.", "r²SCAN+rVV10 puts Cu's and Ag's filled d levels too high, so such a compound's gap is typically 0.6 to 1.1 eV too narrow, and can close.", "With spin–orbit coupling a gap in r²SCAN+rVV10 is usually too narrow, so it needn't be nearer the real one than the gap without."], "caution": "Some of these results are doubtful; see the notes after them.", "structure": {"cell": {"a": 4.473, "c": 14.906}, "sites": [["Ag", "1a", 0, 0, 0], ["In", "1d", 0, 0, 0.5], ["In", "2f", 0.5, 0.5, 0.2228], ["Te", "2g", 0, 0.5, 0.1083], ["Te", "2g", 0, 0.5, 0.6628]], "relaxed_in": "r²SCAN+rVV10", "starting_structure": "a calculated one from the Alexandria database"}, "values": {"infrared_active_lines": 11, "strongest_line_cm-1": null}, "ground_state": {"method": "r²SCAN+rVV10", "program": "dft", "energy_above_hull_meV_per_atom": 134, "magnetic_order": "none"}, "notes_on_the_results": {"notes": ["In r²SCAN+rVV10 the gap is only 0.14 eV, under the 0.3 eV that we ask of an infrared spectrum. So the spectrum's numbers are only as calculated, and none but the number of lines counts as a value.", "The second strongest line, at 176 cm⁻¹, is 91% as strong as the strongest, so a small error could make them change places.", "The Born charges, as means over directions and each element's atoms, are 1.17 for Ag, 2.44 for In and −2.12 for Te. A line's dipole needn't follow from the mean Born charges, since their principal values run from 0.73 to 4.08 for In and from −3.23 to −1.10 for Te.", "The lowest vibration at Γ, at 8i cm⁻¹, is too near zero to tell whether the crystal would distort.", "Spin–orbit coupling closes the gap in r²SCAN+rVV10, so these values, which leave it out, may be far off."]}, "run_times": {"this_property": ["r²SCAN+rVV10 finite-difference Γ-point phonons with their ground state, 2 runs (8 atoms): 2.0 min (144 k-points) and 5.3 min (512 k-points) on 16 vCPUs (Intel Xeon).", "r²SCAN DFPT permittivity and Born charges with their ground state (8 atoms, 144 k-points, further k-points of its own for the field's response): 92 s on 16 vCPUs (Intel Xeon).", "Together these used 2.4 vCPU-hours."]}}